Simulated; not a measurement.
{"formula": "Ca2Mn2Ge2N", "space_group": "C2/m", "property": "phonon-limited electrical resistivity", "method": {"name": "An attempt at harmonic phonons and their coupling to each spin's electrons by linear response in PBEsol, without spin–orbit coupling, and then at the Boltzmann equation with the spins held as they came out, whose result our own script scales to the converged plasma energies", "program": "dft"}, "notes": ["Magnons and disorder of the spins are left out. They add to the resistivity and mix the two spins' currents, the more so the nearer the ordering temperature is, which isn't calculated here.", "These numbers are for spins that are held in order, which can itself make directions differ. If the real crystal orders only below 300 K, or not at all, then at 300 K its current isn't polarised, and any disordered moments may scatter more than the phonons do.", "It's in PBEsol since we don't run r²SCAN's linear response on magnets.", "The remaining notes are on the crystal's structure and ground state.", "r²SCAN can give a metal moments that are too large, or that the real one lacks, and can choose the wrong order."], "caution": "Some of these results are doubtful; see the notes after them.", "structure": {"cell": {"a": 11.186, "b": 3.876, "c": 7.301, "beta": 128.36}, "sites": [["Ca", "4i", 0.434, 0, 0.7185], ["Mn", "4i", 0.1957, 0, 0.0789], ["Ge", "4i", 0.1413, 0, 0.673], ["N", "2a", 0, 0, 0]], "relaxed_in": "r²SCAN", "starting_structure": "a guess, made by putting other elements into another crystal's structure, and relaxing or resizing it with learned potentials"}, "values": {"resistivity_300K_microohm_cm": null}, "ground_state": {"method": "r²SCAN", "program": "dft", "energy_above_hull_meV_per_atom": 0, "magnetic_order": "antiferromagnetic"}, "notes_on_the_results": {"notes": ["No value is given. PBEsol loses or turns 48% of its moments, so the response would be of another state than the ground state's. Either state may be the real one.", "The run's numbers follow all the same. They may be far off.", "The DFT code relaxed the crystal again in PBEsol, starting from the ground state's magnetic order, where its volume is 8.3% smaller, its cell's proportions change by 2% and its atoms move by up to 0.13 Å. The moments within its atoms' spheres are 49% below the ground state's. Linear response gave its harmonic phonons and their coupling to each spin's electrons, on a mesh that stands for a supercell 11 Å wide.", "With the spins held as they came out, the Boltzmann equation gives a perfect crystal 76.0 μΩ cm from phonons at 300 K, as the inverse of its mean conductivity. Its principal values are 37.2, 130 and 203. The mean free path, weighted by the current, is 5.34 nm.", "Carriers, in PBEsol: those of each spin have a plasma energy of 1.23 eV and 0.18 states per eV per atom, with λ = 0.22 and λ_tr = 0.23. λ_tr counts each collision by how much it turns the current.", "The two spins conduct alike along every direction, so the current isn't polarised.", "By Drude's formula, the resistivity is scaled from the plasma energies on the Fermi surface's mesh to the converged ones. On half as many points along each axis of that mesh, it differs by under 1%. For any spin that carries much of the current, the full mesh's density of states is within 3% of the converged one. The phonons' own mesh wasn't refined. At q = (0, 0, 0.5), q = (0.5, 0.5, 0), q = (0.5, 0.5, 0.5), q = (0.5, 0.5, −0.5) and q = (1, 0, 0) in the reciprocal axes of the cell that is given, where a distortion would double the primitive cell, the phonons are merely interpolated, so an instability there could be missed."], "on_the_method": {"known_error": "It leaves out magnons and disorder of the spins, and in our tests it gave 0.24 to 0.79 times the measured resistivities of seven magnets that are ordered at 300 K, and Fe's current a polarisation of 21%, against 77% measured in a film (arXiv:2412.20531). Those runs had passed the checks that this one failed."}}, "run_times": {"this_property": ["PBEsol single point (7 atoms, 72 k-points, spin-polarised): 16 s on 4 vCPUs (Intel Xeon).", "PBEsol single point (7 atoms, 756 k-points, spin-polarised): 22 s on 16 vCPUs (Intel Xeon).", "PBEsol relaxation (7 atoms, 300 k-points, spin-polarised, 7 steps): 80 s on 16 vCPUs (Intel Xeon).", "PBEsol DFPT electron–phonon coupling with its ground state and Boltzmann resistivity (7 atoms, 324 k-points, 12-point q-mesh, 6,144-point fine k- and q-mesh, spin-polarised): 42 min on 60 vCPUs (Intel Xeon).", "Together these used 43 vCPU-hours."]}}